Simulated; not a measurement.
{"property": "capture of carriers at a defect's level", "host": "α-quartz SiO₂", "formula": "SiO2", "space_group": "P3_221", "defect": "C on a site of O next to Zr on a site of Si", "symbol": "C_O–Zr_Si", "level": "(+1/0)", "method": "Every value is calculated by DFT, and not measured, in our plane-wave PAW DFT code. Each is under its method's name: the screened hybrid HSE06; DD-r²SCAN, which is r²SCAN with a share of 1/ε∞ = 0.417 of unscreened exact exchange; the middle-range hybrid HISS; or plain r²SCAN, whose gap is too narrow. The cell has 144 sites, on r²SCAN's lattice, with one mean-value k-point and smooth cutoffs centred on 510 eV (HSE06 and HISS) and 540 eV (DD-r²SCAN and r²SCAN). Each charge's start came from a search of many sites, shapes and spins in r²SCAN and HSE06, on an earlier build. HSE06 relaxed those starts. To find two states that a downhill path joins, one charge's structure is then given the other charge and relaxed. Each method relaxed both states at those spins, and followed each along the line through the minima, with closed shells kept unpolarised. Lower electronic states were searched for at both minima's structures, and not at the other points. The points take a looser SCF tolerance than the default, which moved a test's energy by under 0.2 meV. Where the carrier leaves its orbital on the defect, the difference of the two curves is extended as a straight line. Levels have Kumagai and Oba's correction (Phys. Rev. B 89, 195205), and count from that method's own band edges. The ions beyond the cell are added, as a second vibration that a point charge displaces, to the relaxation energies, Huang–Rhys factors, light, barriers and cross-sections. Cross-sections follow Alkauskas, Yan and Van de Walle (Phys. Rev. B 90, 075202), on each method's anharmonic curves. All take HSE06's electron–phonon coupling with the bands within 26 meV of the edge, uncorrected for the cell's charge, and a point charge's Sommerfeld factor at HSE06's harmonic mean mass. That analysis is by our own code. There is no spin–orbit coupling, dispersion term, vibrational entropy or narrowing of the gap by vibrations.", "lab_check": {"result": "This kind missed most of the marks that were set before it was compared with measurements. Only its levels passed. The figures are HSE06's, mostly for Si, Ge and GaN, and no gate oxide or silicon nitride was checked.", "levels": "Passed in HSE06 and DD-r²SCAN, and missed in the other two. 55 of 57 were found, and missed by 0.13 eV on average (10% of the gap), and by up to 0.67. DD-r²SCAN's missed by 0.13, HISS's by 0.18 and r²SCAN's by 0.28. Differences within a host missed by 0.14 eV, which is 90% of their mean size, though those over 0.2 eV had the right sign in 93% of pairs. The only three in oxides (Ga₂O₃ and ZnO) were all about 0.4 eV too shallow (34 to 71% of their depth). HSE06's gaps of GaN and AlN are 8% too narrow, and the other hybrids' 5 to 16% too wide. Oxides' gaps may be further off.", "relaxation_energies": "Missed. 20 were too large by 0.17 eV on average (53% of the measured mean), as an offset and not a factor, and the other hybrids' were larger still. In GaN about 0.07 eV of that comes from how the measured ones are defined. Changes within a host were good to 28%, and those over 0.1 eV had the right sign in 96% of pairs. Ten phonon energies were 37% too low, largely as they leave out the ions beyond the cell.", "light": "Missed. All 16 energies were too low, by 0.45 eV on average (17%; DD-r²SCAN's missed by 12% and HISS's by 11%) and by up to 1.3 in ZnO, though changes over 0.2 eV within a host all had the right sign. Ten widths in GaN were within 11% on average, but their order was unreliable.", "cross_sections": "Missed badly. 30 of 44 got a value. The 16 that release under three times their relaxation energy were off by a median factor of 10, and by up to 10⁵. The other 14 were off by a median factor of about 6,000, and by up to 10¹⁰ or more, nearly all too low, as were all 7 at attractive centres.", "barriers": "Missed. The cross-sections' own had a value for only 11, which missed by 0.02 eV on average, or as much as their size. Of the 16 classical barriers on the curves, 8 were under 0.1 eV, and the rest were 0.12 to 2.3 eV. So a high barrier or a small cross-section here doesn't show that the real capture is slow."}, "known_error": "A random sample, of 69 levels of 25 defects, was repeated in HSE06 in a cell about twice as large, at one k-point. In gaps over 2 eV the levels moved by 0.3% of the gap on average, the relaxation energies by 1.5% of their mean and the barriers by 5% of theirs. In narrower gaps those were 1.3%, 7% and 27%, the last mostly in a few cases. Cross-sections typically moved under twofold, but at worst by over 10⁵ (in Ge). By the later, fuller set of those repeats, about one in nine distances between the minima, and one in seven Huang–Rhys factors, moved by 10% or more. Searching 26 crossings in all coordinates changed their barriers by about 20% of their mean, and lowered 5 by over 0.1 eV. In a small cell, VASP's HSE06 repeated 172 sums of the two relaxation energies to 0.3% of their mean in the wider gaps, and to 0.5% in the narrower. In one more it ended in another electronic state, and was 55% higher. A barrier that rests on an extended curve is rough. Searching 61 defects again, with three times the random moves, found a lower state at 7 of their 183 stable charges (4%).", "definitions": "Q is the mass-weighted distance along the straight line from the higher charge's minimum (x = 0) to the lower's (x = 1). A charge's relaxation energy is its energy at the other's structure above its own minimum. Its phonon energy is from the cell's curvature along Q about that minimum, and its Huang–Rhys factor counts the phonons in its relaxation. A barrier on the curves is the least classical energy at which the two states meet, with the carrier at its band's edge. Tunnelling or a crossing off the line can make a real activation energy far lower, and a repulsive centre's field adds to it. Marcus's is (released − λ)²/4λ, for the mean relaxation energy λ, where the two are within twofold. A capture is inverted if it releases more than the final charge's relaxation energy. Light's energies are vertical ones, between the level and that band's edge. They're given where they lie in the gap and both charges keep the carrier on the defect, and don't show that it glows. A width is at half height, for a Gaussian. It takes one vibration along the line for all those in the cell, and so is narrower than they would give wherever soft and stiff ones both take part. A cross-section is for direct capture by many phonons alone, into one final structure, and is the coefficient over √(3kT/m), with the density-of-states mass. It leaves out capture through excited or hydrogen-like states, other vibrations, Auger capture and light, so a real one can be far larger. The carrier is taken to be in its band, though many oxides trap holes by themselves. A host's atom between the sites, with an empty site beside it, has sometimes just swung aside by about 1 Å, with its bonds whole. A small v is a vacancy.", "notes_with_values_in_HSE06_unless_they_name_another_method": ["Some of these results are doubtful; see the notes after them."], "band_gap_eV": {"HSE06": 7.82, "DD-r²SCAN": 10.58, "HISS": 8.97, "r²SCAN": 6.61}, "level_above_valence_band_eV": {"HSE06": 2.15, "DD-r²SCAN": 3.73, "HISS": 2.83, "r²SCAN": 1.28}, "distance_between_the_minima_u½Å": {"HSE06": 6.58, "DD-r²SCAN": 7.14, "HISS": 6.95, "r²SCAN": 6.44}, "longest_move_of_an_atom_Å": {"HSE06": 0.56, "DD-r²SCAN": 0.61, "HISS": 0.59, "r²SCAN": 0.53}, "part_of_each_relaxation_energy_from_ions_beyond_the_cell_eV": 0.33, "states": [{"charge": 1, "net_spin_μB": 1, "structure_in_HSE06": "One Zr lies between the sites, with 5 O at 1.90 to 2.80 Å and 1 C at 2.36 Å. One C lies 0.32 Å from a 2-fold site of O, with 1 Si at 1.90 Å and 1 Zr at 2.36 Å. A 4-fold site of Si is empty, 1.09 Å from the Zr and 1.30 Å from the C. Those two atoms are 2.36 Å apart.", "relaxation_energy_eV": {"HSE06": 1.41, "DD-r²SCAN": 1.59, "HISS": 1.58, "r²SCAN": 1.24}, "phonon_energy_meV": {"HSE06": 20, "DD-r²SCAN": 20, "HISS": 20, "r²SCAN": 19}, "Huang_Rhys_factor": {"HSE06": 58.0, "DD-r²SCAN": 65.0, "HISS": 65.0, "r²SCAN": 51.0}}, {"charge": 0, "net_spin_μB": 2, "structure_in_HSE06": "One Zr lies 0.52 Å from a 4-fold site of Si, with 3 O at 1.92 to 1.93 Å and 1 C at 2.13 Å. One C lies on a 2-fold site of O, with 1 Si at 1.80 Å and 1 Zr at 2.13 Å. Those two atoms are 2.13 Å apart.", "relaxation_energy_eV": {"HSE06": 1.59, "DD-r²SCAN": 1.74, "HISS": 1.68, "r²SCAN": 1.5}, "phonon_energy_meV": {"HSE06": 19, "DD-r²SCAN": 20, "HISS": 19, "r²SCAN": 18}, "Huang_Rhys_factor": {"HSE06": 68.0, "DD-r²SCAN": 74.0, "HISS": 72.0, "r²SCAN": 66.0}}], "electron_capture": {"reaction": "C_O–Zr_Si(+1) + e⁻ → C_O–Zr_Si(0)", "centre": "attractive", "energy_released_eV": {"HSE06": 5.67, "DD-r²SCAN": 6.85, "HISS": 6.15, "r²SCAN": 5.32}, "barrier_on_the_curves_eV": {"HSE06": "over 2.5", "DD-r²SCAN": "over 2.5", "HISS": "over 2.5", "r²SCAN": "over 2.5"}, "Marcus's_barrier_eV": {"HSE06": "over 2.5", "DD-r²SCAN": "over 2.5", "HISS": "over 2.5", "r²SCAN": "over 2.5"}, "emitted_light_eV": {"HSE06": 4.08, "DD-r²SCAN": 5.11, "HISS": 4.46, "r²SCAN": 3.83}, "its_width_at_0_K_eV": {"HSE06": 0.56, "DD-r²SCAN": 0.56, "HISS": 0.56, "r²SCAN": 0.56}, "absorbed_light_that_frees_the_carrier_eV": {"HSE06": 7.08, "DD-r²SCAN": 8.44, "HISS": 7.72, "r²SCAN": 6.56}, "doubts_on_the_cross_section": "In HSE06 the capture releases over three times its relaxation energy, where one vibration gives far too little, and other routes usually take over. An attractive centre often captures much faster through its hydrogen-like states.", "direct_multiphonon_cross_section_at_300_K_cm²": {"HSE06": "under 1e-24", "DD-r²SCAN": "under 1e-24", "HISS": "under 1e-24", "r²SCAN": "under 1e-24"}, "in_HSE06": {"coupling_eV_per_u½Å": 0.0015, "coupling_taken_at": "C_O–Zr_Si(0)", "Sommerfeld_factor_at_300_K": 25.0}}, "hole_capture": {"reaction": "C_O–Zr_Si(0) + h⁺ → C_O–Zr_Si(+1)", "centre": "neutral", "energy_released_eV": {"HSE06": 2.15, "DD-r²SCAN": 3.73, "HISS": 2.83, "r²SCAN": 1.28}, "barrier_on_the_curves_eV": {"r²SCAN": 0.0}, "Marcus's_barrier_eV": {"HSE06": 0.07, "DD-r²SCAN": 0.64, "HISS": 0.22, "r²SCAN": 0.0}, "emitted_light_eV": {"HSE06": 0.74, "DD-r²SCAN": 2.14, "HISS": 1.25}, "its_width_at_0_K_eV": {"HSE06": 0.54, "DD-r²SCAN": 0.55, "HISS": 0.55}, "absorbed_light_that_frees_the_carrier_eV": {"HSE06": 3.74, "DD-r²SCAN": 5.47, "HISS": 4.51, "r²SCAN": 2.78}, "doubts_on_the_cross_section": "With the coupling at C_O–Zr_Si(0) instead, HSE06 gives 1.2e-18 cm².", "direct_multiphonon_cross_section_at_300_K_cm²": {"HSE06": 1.5e-16, "DD-r²SCAN": 2e-23, "HISS": 1.9e-18, "r²SCAN": 4.1e-15}, "its_range_among_the_hybrids_in_decades": 6.9, "in_HSE06": {"coupling_eV_per_u½Å": 0.0046, "coupling_taken_at": "C_O–Zr_Si(+1)", "Sommerfeld_factor_at_300_K": 1.0, "coefficient_at_300_K_cm³_per_s": 8.6e-10, "cross_section_cm²": {"150 K": 1.4e-16, "450 K": 1.8e-16}, "its_activation_energy_near_300_K_eV": 0.01}}, "agreement_between_methods": {"the_level_lies": {"in the gap's lower half": "HSE06, DD-r²SCAN, HISS and r²SCAN"}, "the_lower_barrier_on_the_curves_is": {"the hole's": "HSE06, DD-r²SCAN, HISS and r²SCAN"}, "the_electron's_capture_is": {"inverted": "HSE06, DD-r²SCAN, HISS and r²SCAN"}, "the_hole's_capture_is": {"inverted": "HSE06, DD-r²SCAN, HISS and r²SCAN"}, "range_of_λ_among_the_hybrids_as_percent_of_its_mean": 10}, "atoms_in_HSE06": {"orbital_that_takes_the_carrier": "By Löwdin's projections at x = 0.4 and one k-point, which can make like atoms differ, it has 80% on C1 (mostly p), and 0% on the half of the atoms that is furthest from the defect.", "bonds_and_near_distances_that_change_most_Å_from_+1_to_0": ["O6–Zr1 2.802 → 3.542", "O4–Zr1 2.423 → 3.005", "Zr1–C1 2.358 → 2.130", "Si1–C1 1.898 → 1.798", "Si3–O4 1.687 → 1.639", "Si2–O4 1.675 → 1.637"], "columns": "atom | place at x = 0, in Å from the defect's middle | move to x = 1, in Å | moments at x = 0 and 1, in μB | Bader charges likewise", "nearest_atoms": ["Zr1 | -0.81 0.42 -0.69 | 0.43 -0.17 0.31 | 0.03 0.20 | 2.66 2.58", "C1 | 0.77 -0.48 0.81 | 0.18 -0.01 0.30 | 0.79 1.39 | -0.71 -1.28", "O1 | 0.89 0.76 -1.56 | 0.06 0.01 -0.12 | 0.00 0.03 | -1.46 -1.49", "Si1 | 1.56 -1.99 1.64 | -0.01 -0.06 0.12 | 0.07 0.17 | 3.26 3.25", "O2 | -1.36 1.44 0.81 | 0.02 0.14 -0.19 | 0.01 0.02 | -1.47 -1.50", "O3 | -1.38 -1.39 -0.89 | 0.00 0.07 -0.02 | 0.03 0.02 | -1.47 -1.50", "O4 | -1.76 1.90 -2.36 | -0.08 -0.02 -0.08 | 0.00 0.00 | -1.66 -1.68", "O5 | 0.49 -2.32 2.78 | 0.07 -0.24 0.15 | 0.00 0.03 | -1.65 -1.67", "O6 | -3.57 0.69 -1.12 | -0.23 0.01 -0.11 | 0.00 0.00 | -1.67 -1.68", "Si2 | -3.33 2.14 -1.83 | -0.03 -0.02 -0.03 | 0.00 0.00 | 3.33 3.34", "Si3 | -0.89 2.39 -3.72 | -0.05 -0.01 0.01 | 0.00 0.00 | 3.34 3.34"]}, "curves_in_HSE06": {"columns": "x | Q in u½Å | the cell's energy in eV above its own minimum, of C_O–Zr_Si(+1) | of C_O–Zr_Si(0). Brackets mark a point that the curve leaves out, as one charge's electrons are changing their state there or before it, and a dash one that wasn't obtained.", "points": ["-0.86 | -5.66 | 2.642 | 6.049", "-0.67 | -4.43 | 1.438 | 4.391", "-0.48 | -3.15 | 0.637 | 3.104", "-0.30 | -2.00 | 0.228 | 2.257", "0.00 | 0.00 | 0.000 | 1.260", "0.20 | 1.32 | 0.066 | 0.827", "0.40 | 2.63 | 0.225 | 0.500", "0.60 | 3.95 | 0.443 | 0.246", "0.80 | 5.27 | 0.718 | 0.069", "1.00 | 6.58 | 1.079 | 0.000", "1.29 | 8.51 | 1.856 | 0.194", "1.50 | 9.91 | 2.649 | 0.626", "1.73 | 11.41 | (3.675) | 1.413", "1.97 | 12.97 | – | 2.599"]}, "host_crystal": {"primitive_cell_Å": ["4.9192 0.0000 0.0000", "-2.4596 4.2602 0.0000", "0.0000 0.0000 5.4160"], "supercell_matrix": [[-2, 1, 0], [-2, -3, 0], [2, 1, 2]], "nearest_image_Å": 13, "means_over_directions_in_r²SCAN": {"optical_permittivity": 2.4, "static_permittivity": 4.5, "mean_longitudinal_optical_phonon_meV": 124}, "masses_of_one_band_and_valley_in_HSE06": {"electron": {"density_of_states": 0.49, "harmonic_mean": 0.49}, "hole": {"density_of_states": 4.2, "harmonic_mean": 3.0}}}, "notes_on_the_results": {"notes_with_values_in_HSE06_unless_they_name_another_method": ["This C_O–Zr_Si(+1) lies 1.08 eV above the lowest that was found at that charge, and so is metastable. The level between the two charges' lowest states is at 3.23 eV from the valence band's edge.", "In C_O–Zr_Si(+1), Zr has left its site.", "The search for starts, in HSE06 or r²SCAN, met a state a little under its own lowest C_O–Zr_Si(+1), at this charge or another, in which the host had rearranged further or another defect had formed. That state wasn't taken as a start.", "In the search for starts this pair at 0 lay above its separated parts at every Fermi level, so there it isn't bound, and would last only while they can't move.", "In DD-r²SCAN an atom moves by over 0.6 Å, so one straight vibration describes the change only roughly.", "A level that involves a strongly relaxed state can depend on the cell. "]}, "run_times": ["HSE06 relaxation and search for lower electronic states in our DFT code, 4 runs (144 atoms): 27 to 48 s each on one H100.", "HSE06 in our DFT code: both charges' relaxations, the points of both curves, and the searches for lower electronic states (144 atoms): 190 s on one H100.", "HSE06 relaxation of the perfect supercell, and band edges in the primitive cell, in our DFT code (144 atoms): 15 s on one H200.", "HSE06 electron–phonon couplings with the band edges in our DFT code (144 atoms): 138 s on one H100.", "DD-r²SCAN in our DFT code: both charges' relaxations, the points of both curves, and the searches for lower electronic states (144 atoms): 415 s on one H100.", "DD-r²SCAN relaxation of the perfect supercell, and band edges in the primitive cell, in our DFT code (144 atoms): 14 s on one H200.", "HISS in our DFT code: both charges' relaxations, the points of both curves, and the searches for lower electronic states (144 atoms): 364 s on one H100.", "HISS relaxation of the perfect supercell, and band edges in the primitive cell, in our DFT code (144 atoms): 24 s on one H200.", "r²SCAN in our DFT code: both charges' relaxations, the points of both curves, and the searches for lower electronic states (144 atoms): 1,056 s on 32 vCPUs (AMD EPYC 9755).", "r²SCAN relaxation of the perfect supercell, and band edges in the primitive cell, in our DFT code (144 atoms): 10 s on 32 vCPUs (AMD EPYC)."]}